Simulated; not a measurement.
{"formula": "Mg3Ni4P4", "space_group": "Immm", "property": "optical response and colour of a metal", "method": {"name": "r²SCAN", "program": "dft", "known_error": "In our tests on 21 metals, its reflectance near 633 nm missed the measured one by 4 percentage points in the median, but by 19 to 28 in copper, TiN and AuAl₂, and in an earlier test by 38 in VN."}, "notes": ["The spectrum is that of independent particles, without local fields or spin–orbit coupling. The free electrons' damping isn't calculated, but taken as 0.1 eV. The transitions between bands are smeared by 0.1 eV, and their lifetimes, which would smooth peaks and dips, are left out.", "A reflectance is a flat surface's at normal incidence, and the colour is that of its mirror reflection in daylight. They and ε are means over polarisations. The film is free-standing and has that mean ε, and the sunlight is AM1.5G. The sphere is far smaller than the wavelength, and a value for a range is a mean over photon energy. The dip is the lowest clear local minimum from 390 to 750 nm, and its place is only rough.", "The lowest plasmon is taken as the first energy at which ε₁ rises through zero with an ε₂ under 2, or under 5 if that zero is sharp. The strongest peak of energy loss can lie far higher. Over 8 eV ε₁ often grazes zero, so the plasmon can be many eV wide, and another zero could have counted. Its energy hasn't been tested against measurement."], "structure": {"cell": {"a": 3.756, "b": 6.306, "c": 12.215}, "sites": [["Mg", "2a", 0, 0, 0], ["Mg", "4j", 0.5, 0, 0.3759], ["Ni", "8l", 0, 0.301, 0.3252], ["P", "4h", 0, 0.1908, 0.5], ["P", "4i", 0, 0, 0.2227]], "relaxed_in": "r²SCAN", "starting_structure": "a calculated one from the Alexandria database"}, "values": {"unscreened_plasma_energy_of_free_electrons_eV": 3.79, "least_unscreened_plasma_energy_over_polarisations_eV": 2.74, "polarisation_of_plasmon_and_onset": "along a", "lowest_plasmon_eV": 19.1, "interband_onset_eV": null, "reflectance_percent": {"450 nm": 37, "550 nm": 41, "633 nm": 43, "650 nm": 43}, "permittivity_at_633_nm": {"ε1": 7.3, "ε2": 16}, "dip_in_reflectance": {"wavelength_nm": 400, "reflectance_percent": 37}, "interband_ε2": {"0.5 eV": 26, "0.75 eV": 14, "1 eV": 16, "1.25 eV": 11, "1.5 eV": 13, "2 eV": 16, "3 eV": 10, "5 eV": 8.7}, "colour_CIELAB": {"L*": 70, "a*": 2, "b*": 5, "C*": 5}, "sunlight_absorbed_by_an_opaque_piece_percent": 54, "daylight_through_a_10_nm_film_percent": 32, "width_of_hyperbolic_range_eV": 0.0, "absorption_of_a_small_sphere_in_water_um2_per_um3": {"400 to 700 nm": 14, "700 to 1350 nm": 8.0}, "mean_interband_ε2_from_800_to_2500_nm": 15}, "ground_state": {"method": "r²SCAN", "program": "dft", "energy_above_hull_meV_per_atom": 48, "magnetic_order": "none"}, "notes_on_the_results": {"notes": ["The free electrons' plasma energy is 3.79 eV (4.5 along a, 2.7 along b and 3.9 along c). The plasmon is given for light polarised along a, where the crystal conducts best. That polarisation's ε₁ first rises through zero at 1.30 eV, but with an ε₂ of 8.6 that is too damped to count as a plasmon. The lowest zero that is sharp, or has little loss, is the plasmon at 19.10 eV.", "Up to 8 eV, the mean ε₂ of the transitions between bands has local peaks of 16 at 2.0 eV and 13 at 3.7 eV. For light polarised along a, the ε₂ of the transitions between bands is already over 1 at 0.3 eV, the lowest energy that is looked at, so no onset is given. A clear window, in which it stays under 1 just above the plasmon, is looked for only where the plasmon lies under 5 eV.", "At 633 nm, by axis, ε is 3.7 + 9.0i along a, 12 + 22i along b and 5.8 + 16i along c. Depending on the polarisation, it reflects 35% along a, 50% along b and 45% along c, a contrast of 15 points.", "The absorption of a small sphere of it in water has no strong, clear peak between 0.5 and 5 eV, but rises to 48 μm² per μm³ by 5 eV. The sphere's plasmon needs ε₁ near −3.5 and a small ε₂.", "From 4.24 eV to 6.36 eV, ε₁ is negative for one polarisation and positive for another, and that is the widest of several such stretches. But to count as hyperbolic it has to be larger in size than ε₂ in both, and no such range is 0.05 eV wide. Within that stretch it comes nearest at 4.48 eV, where ε is 2.2 + 8.9i along a, −1.4 + 11i along b and 1.5 + 11i along c."]}, "run_times": {"this_property": ["r²SCAN single point with independent-particle optics (11 atoms, 432 k-points, 129 bands, k·p interpolation between the k-points): 2.7 min on 4 vCPUs (AMD EPYC)."]}}